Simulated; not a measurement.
{"formula": "FeTe3O7Cl", "space_group": "P2_1/c", "property": "electric field gradients and quadrupole couplings", "method": {"name": "r²SCAN+U+rVV10 (U = 2.5 eV on Fe)", "program": "dft", "known_error": "In our tests on 74 crystals, none a known magnet or with a U, 83 quadrupole couplings lay typically 10% from the measured ones, but small ones can be far off, and in four salts with nearly degenerate d orbitals Fe's Mössbauer splittings were mostly 1.6 to 3 times too large."}, "notes": ["The gradients are for atoms at rest. Vzz is the tensor's principal value of largest size. A coupling is the size of eQVzz/h, for the isotope's tabulated quadrupole moment Q (Stone, IAEA, INDC(NDS)-0833, 2021). A site's number counts its element's sites in the structure's order.", "Spin–orbit coupling is left out, which can move the gradients at and beside Te. In our tests it moved some heavy elements' by next to nothing, and Bi's in Bi₂Se₃ by over half.", "The gradients are those of the magnetic state, whose order, uneven filling of the orbitals or slight distortion can give a site a gradient or an asymmetry that the structure's symmetry forbids. Where it makes a site's atoms differ, the largest is given. An NQR line leaves out the hyperfine field of that order, which would split it.", "The remaining notes are on the crystal's structure and ground state.", "In our tests on oxides, the gap in r²SCAN with a U missed measured ones by 0.5 eV on average, and was about as often too wide as too narrow.", "r²SCAN+U+rVV10 can choose the wrong magnetic order, or give one to a crystal that really has none."], "caution": "Some of these results are doubtful; see the notes after them.", "values": {"sites": {"Fe": {"Vzz_1e21_V_per_m2": -3.21, "asymmetry": 0.67}, "Te1": {"Vzz_1e21_V_per_m2": -48.1, "asymmetry": 0.28}, "Te2": {"Vzz_1e21_V_per_m2": -47.2, "asymmetry": 0.33}, "Te3": {"Vzz_1e21_V_per_m2": -48.0, "asymmetry": 0.15}, "Cl": {"Vzz_1e21_V_per_m2": 2.11, "asymmetry": 0.86, "Vzz_axis": "at 57° to its shortest bond (to Te)", "isotope": "35Cl", "quadrupole_coupling_size_MHz": 4.17, "highest_NQR_line_MHz": 2.33}, "O1": {"Vzz_1e21_V_per_m2": 10.0, "asymmetry": 0.77, "isotope": "17O", "quadrupole_coupling_size_MHz": 6.21, "highest_NQR_line_MHz": 1.71}, "O2": {"Vzz_1e21_V_per_m2": 11.0, "asymmetry": 0.72, "isotope": "17O", "quadrupole_coupling_size_MHz": 6.8, "highest_NQR_line_MHz": 1.88}, "O3": {"Vzz_1e21_V_per_m2": 10.9, "asymmetry": 0.71, "isotope": "17O", "quadrupole_coupling_size_MHz": 6.74, "highest_NQR_line_MHz": 1.87}, "O4": {"Vzz_1e21_V_per_m2": 11.6, "asymmetry": 0.28, "isotope": "17O", "quadrupole_coupling_size_MHz": 7.19, "highest_NQR_line_MHz": 2.12}, "O5": {"Vzz_1e21_V_per_m2": 11.0, "asymmetry": 0.36, "isotope": "17O", "quadrupole_coupling_size_MHz": 6.83, "highest_NQR_line_MHz": 2.0}, "O6": {"Vzz_1e21_V_per_m2": 13.9, "asymmetry": 0.25, "isotope": "17O", "quadrupole_coupling_size_MHz": 8.63, "highest_NQR_line_MHz": 2.56}, "O7": {"Vzz_1e21_V_per_m2": 12.2, "asymmetry": 0.62, "isotope": "17O", "quadrupole_coupling_size_MHz": 7.53, "highest_NQR_line_MHz": 2.12}}}, "structure": {"cell": {"a": 10.734, "b": 7.35, "c": 10.841, "beta": 110.93}, "sites": [["Fe", "4e", 0.1182, 0.13, 0.0902], ["Te", "4e", 0.1019, 0.0059, 0.767], ["Te", "4e", 0.2441, 0.0258, 0.4362], ["Te", "4e", 0.3839, 0.602, 0.5836], ["Cl", "4e", 0.4924, 0.2164, 0.6212], ["O", "4e", 0.0426, 0.0051, 0.9126], ["O", "4e", 0.0913, 0.6096, 0.8348], ["O", "4e", 0.1352, 0.2404, 0.2651], ["O", "4e", 0.1509, 0.1404, 0.5316], ["O", "4e", 0.2748, 0.5016, 0.6673], ["O", "4e", 0.2895, 0.5074, 0.412], ["O", "4e", 0.2906, 0.6703, 0.0678]], "relaxed_in": "r²SCAN+U+rVV10 (U = 2.5 eV on Fe)", "starting_structure": "a calculated one from the Materials Project"}, "ground_state": {"method": "r²SCAN+U+rVV10", "program": "dft", "energy_above_hull_meV_per_atom": 10, "magnetic_order": "antiferromagnetic"}, "notes_on_the_results": {"notes": ["By Löwdin's projections, Cl's p orbital along the axis of Vzz holds 1.84 electrons, and the two across it 1.88 each on average. These counts move charge from anions to cations, so they compare only between sites with like neighbours, and to about 0.03 electron. In our tests an imbalance of under 0.2 electron followed the gradient poorly.", "Where the asymmetry is near 1, Vzz's sign and axis say little."]}, "run_times": {"this_property": ["r²SCAN+U+rVV10 single point with electric field gradients (48 atoms, 48 k-points, spin-polarised): 3.8 min on 16 vCPUs (AMD EPYC).", "r²SCAN+U+rVV10 single point (48 atoms, 48 k-points, spin-polarised): 3.2 min on 16 vCPUs (AMD EPYC).", "Together these used 1.9 vCPU-hours."]}}